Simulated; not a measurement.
{"formula": "Re6Se7I4", "space_group": "R3c", "property": "point defect", "of": {"defect": "I vacancy", "site": ["I", "6a", 0, 0, 0.1397]}, "method": {"name": "r²SCAN+rVV10 supercell at one k-point, searched from several starting structures in PBEsol, corrected for its size, and set against HSE06's band edges", "program": "VASP 6.6.1, with our DFT code for the band edges and the permittivity, and pydefect 0.10.1 for the correction", "known_error": "Seven anion vacancies' levels were 0.6 eV from measured ones on average; formation energies were 0.5 eV off for Schottky and Frenkel pairs, nearly all in halides, and a like calculation of neutral oxygen vacancies was 0.8 eV off."}, "notes": ["Charges from +3 to −1 were calculated, in a supercell of 68 atoms whose images lie 10.3 Å apart. There, at one mean-value k-point, away from Γ, VASP relaxed eleven defect structures with PBEsol, and then, with r²SCAN+rVV10, the best at each charge that the defect held. A relaxation stops, often at its first step in the second functional, once it is predicted to gain under 4 meV more in the first or 8 meV in the second, and that gain is counted. One that runs out of steps may have up to 50 meV left. The size correction (after Kumagai and Oba) uses a static permittivity of 6.3 to 7.3 by axis. Of two sites it is on the one that is lowest at a charge of +1, by 0.37 eV in PBEsol. Its other charges were started only there, and on another site its levels may differ.", "The remaining notes are on the crystal's structure and ground state.", "The gap in r²SCAN+rVV10 is typically 20 to 30% too narrow, by our tests.", "With spin–orbit coupling a gap in r²SCAN+rVV10 is usually too narrow, so it needn't be nearer the real one than the gap without."], "caution": "Some of these results are doubtful; see the notes after them.", "values": {"host_band_gap_eV": 2.49, "stable_charges": [0, -1], "further_charges_may_be_stable": true, "transition_levels": [{"charges": "0/-1", "above_valence_band_eV": 1.07, "below_conduction_band_eV": 1.42}], "formation_energy_with_fermi_level_at_valence_band_top_eV": {"0": 1.83, "-1": 2.91}, "formation_energy_with_fermi_level_in_mid_gap_eV": 1.66, "growth_for_these_energies": {"chemical_potentials_from_elements_at_0_K_eV": {"I": -0.39}, "in_equilibrium_with": ["elemental Re", "solid Re₃Se₄I from OQMD"]}, "unpaired_electrons": {"0": 1, "-1": 0}, "capture_of_a_carrier": {"charge_before": 0, "captures": "electron", "zero_phonon_line_eV": 1.42, "relaxation_energy_eV": 0.08, "mean_phonon_energy_meV": 27, "huang_rhys_factor": 2.9, "classical_barrier_to_nonradiative_capture_eV": 5.65, "emission_peak_if_radiative_eV": 1.34, "emission_width_at_300_K_eV": 0.16}}, "structure": {"cell": {"a": 10.274, "c": 31.978}, "sites": [["Re", "18b", 0.0175, 0.1544, 0], ["Re", "18b", 0.1561, 0.018, 0.5668], ["Se", "6a", 0, 0, 0.4367], ["Se", "18b", 0.0352, 0.3001, 0.0648], ["Se", "18b", 0.0686, 0.3686, 0.169], ["I", "6a", 0, 0, 0.1397], ["I", "18b", 0.0684, 0.3992, 0.9493]], "relaxed_in": "r²SCAN+rVV10", "starting_structure": "a guess, made by putting other elements into another crystal's structure, and relaxing or resizing it with learned potentials"}, "ground_state": {"method": "r²SCAN+rVV10", "program": "our DFT code", "energy_above_hull_meV_per_atom": 0, "magnetic_order": "none"}, "notes_on_the_results": {"notes": ["Aligned by the mean electrostatic potential, HSE06's valence-band top lies 0.29 eV below r²SCAN+rVV10's, and its conduction-band bottom 0.29 eV above r²SCAN+rVV10's, whose gap is 1.91 eV with the supercell's settings. These values leave out spin–orbit coupling, which narrows the ground state's gap by 0.29 eV. Unless it is said below, a deep level stays put while those edges move, so its depth changes by that edge's shift.", "It isn't clear whether one of its orbitals shifts with a band edge from r²SCAN to HSE06, which leaves its donor level (between 2.01 and 2.49 eV below the conduction-band bottom) unsettled.", "At a charge of +1, its 3 nearest Re (at first 2.78 Å away) move about 0.1 Å outwards. At a charge of 0, with one unpaired electron and 66% of the atoms' spin on three Re and three Se, its 3 nearest Re (at first 2.78 Å away) move about 0.05 Å outwards. At a charge of −1, its 3 nearest Re (at first 2.78 Å away) move by under 0.05 Å on average.", "By these energies the crystal can't form from I₂ at 1000 K and 1 bar (−1.06 eV for I), so the growth that needs the least of that gas is taken, whether or not it is the best.", "At a charge of 0 the defect can capture an electron from the conduction-band bottom, which frees 1.42 eV. The atoms then move, by 1.8 amu^½ Å in mass-weighted distance, and give 0.08 eV to phonons, so the emission peaks at 1.34 eV. By the forces that set off that motion, the phonons' mean energy is 27 meV, and so the Huang–Rhys factor is 2.9. That makes the band 0.11 eV wide at half its height in the cold, and 0.16 eV at 300 K. The two states' parabolas cross 5.6 eV up, which is the classical barrier to capture without light. Any error in HSE06's gap passes into these energies. Stiff modes rule the phonons' mean energy, so the Huang–Rhys factor is a lower bound. In our tests in GaN, this method's emission peaks were 0.15 to 0.9 eV too low.", "The energy at a charge of +1 turns on whether one of its orbitals shifts with a band edge from r²SCAN to HSE06, so neither that nor its levels are settled. Whether a charge more positive than 0 is stable isn't known, since that turns on an energy that this method can't give.", "These numbers aren't settled, and are only for information. With the Fermi level at the valence-band top, the formation energy came out at 1.35 eV at a charge of +1. Counted from the valence-band top, the runs put the level (+1/0) at 0.48 eV.", "HSE06 often makes so wide a gap too narrow, by a few tenths of an eV or, in the widest, by over 2 eV, so levels may lie further from one edge or both than is given, and one just inside the true gap may be missed. The edges' error also passes into the formation energies of charged states, and of those with a shallow or localised carrier.", "The remaining notes are on the crystal's structure and ground state.", "The ground state's band edges weren't searched for again with spin–orbit coupling, so its gap with that may be too wide."]}, "run_times": {"this_property": ["Our DFT code, r²SCAN single point (34 atoms, 16 k-points): 32 s on 4 vCPUs (Intel Xeon).", "Our DFT code, r²SCAN single point (34 atoms, 50 k-points): 42 s on 16 vCPUs (Intel Xeon).", "Our DFT code, r²SCAN single point with band energies, 3 runs (34 atoms): from 26 s (16 k-points, bands at 19 k-points) to 31 s (16 k-points, bands at 14 k-points) on 16 vCPUs, summing to 84 s.", "Our DFT code, HSE06 single point with band energies (34 atoms, 2×2×2 k-mesh, bands at 1 k-point): 7.7 min on 32 vCPUs (Intel Xeon).", "Our DFT code, r²SCAN DFPT Γ-point phonons, permittivity and Born charges with their ground state (34 atoms, 16 k-points, further k-points of its own for the field's response): 8.0 min on 16 vCPUs (Intel Xeon).", "pydefect, finite-size charge corrections, 13 runs: 2 to 4 s each on 4 vCPUs, summing to 30 s.", "Its runs, timed or not, include those on the perfect crystal, and any on an element, but not those behind its hull of competing phases."]}}